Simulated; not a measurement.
{"film": "amorphous In–Sn–Zn oxide (In:Sn:Zn = 3:1:2)", "defect": "one added H", "series": "Added H atoms in amorphous In–Sn–Zn oxide (In:Sn:Zn = 3:1:2), from site to site", "method": "Plane-wave PAW DFT in our DFT code, at the one k-point (¼, ¼, ¼) and at the film's own fixed lattice. r²SCAN found the structures, with the middle of a smooth cutoff at 330 eV in the searches and then at 540 eV. HSE06, DD-PBE0 and HISS are single points at those structures, at 510 eV. DD-PBE0 has 1/ε∞ = 0.251 of exact exchange, by the film's calculated ε∞, and HISS is a double range-separated hybrid. An even number of electrons was relaxed without spin, and then tested for a lower magnetic state in r²SCAN, but in the hybrids only at saddles with a narrow gap. \"HSE06, relaxed\" is no single point, but has each structure converged again in HSE06. At each charge DFT relaxed starting structures about the site, and for a full shell that stayed there a learned potential proposed more. The lowest form at the site was taken, which needn't be the lowest in the cell. Where hops were searched, it then settled, step by step, into any lower minimum that it reaches with its electrons kept, either over less than 0.2 eV or, if that minimum is no hop away, by a way no higher than its lowest hop. Values are for the settled form unless they say otherwise. H was searched throughout one sphere, of radius 3.5 Å about an O, so its forms lie at different places. At +1 it's a hydroxyl. At −1 it was searched as H⁻ on metal, and separately as a hydroxyl beside two electrons that metals trap within 4.2 Å of the H, and a level takes the lower of those in each method unless it says otherwise. That second search mostly began by drawing two metals together as the O between them made way, or by making room for a lone pair on any Sn, Sb or Ge. It had no learned potential, hops or settling, so how fast its form arises is unknown, and charge 0 wasn't started from it. A formation energy has the Fermi level at the conduction edge, counts O from ½O₂ and H from ½H₂ at rest, and has Kumagai and Oba's correction for a charge's images. A level (q/q′) is the Fermi level at which those charges tie. Levels are counted from the same method's conduction edge in the perfect cell, with its atoms at rest, so a negative one is in the gap and a positive one in the band. That edge is at Γ, from a 2×2×2 mesh. Electrons that spread over more than a quarter of the atoms are the band's, and give no value. Atoms' shares and charges, lengths and harmonic wavenumbers are r²SCAN's. A free energy adds the ideal gas and three modes for each atom that comes or goes, and no other change in the film's vibrations or edges. To see whether the glass itself had relaxed, each full shell's form was undone, with any missing O put back in the best of up to 25 holes. A form one hop away wasn't, and may include such a gain. It's the end of one of the lowest few hops, and others may end lower. A metal counts as bonded to O and to H within 2.65 and 2.45 Å for In, 2.6 and 2.35 Å for Sn and 2.5 and 2.25 Å for Zn. A bond to O is broken or made if it passes that by 0.15 Å on both sides. Coordinates are in Å from the O, the vacant site, the H or the middle of two H.", "film's_making": "The film is modelled by 6 cubic and periodic cells of 145 atoms, with no surface and no hydrogen of their own. They're fully oxidised (In at +3, Sn at +4, Zn at +2), so no cation dopes them, and they have no carriers. A learned potential cooled each from a melt, at 30 K/ps from 1,900 to 700 K, at no pressure. Its cations began mixed at random, and cells so small can't show whether they would separate. r²SCAN relaxed the cells to zero pressure, though a cube keeps a shear stress, mostly of 1 to 2 GPa, and aged them: it put a vacancy (neutral, and +2) or a proton at each O, or a hydride beside each metal atom, relaxed, undid that and relaxed again, and kept forms that were over 0.04 eV lower with no O–O or metal–metal bond. A wider search can still find lower ones. A sputtered or ALD film isn't made so, and its structure may differ.", "known_errors": "A random sample of defects was repeated, across some tens of amorphous oxides of In or Sn with various other cations. At the same structures, 34 r²SCAN levels differed in VASP by 0.03 eV, and 70 formation energies by 0.05 (root mean squares; 2 and 4% of the gap). From each method's conduction edge, 136 levels lay on average 0.53 eV higher in r²SCAN than in the RPA with G₀W₀'s edge, and 0.38 higher in HSE06 (20 and 14% of G₀W₀'s gap). DD-PBE0's and HISS's differed from the RPA's by 2 and 4% of it (root mean squares), though their gaps are 19 and 23% wider. None of those was a one-electron level, or that of a hydroxyl's own search. At 16 sites in ten oxides with other cations than In, Ga and Zn, about 50% more starts were added to r²SCAN's search for a hydroxyl at −1. Fourteen kept their energy within 0.05 eV. One came out 0.09 eV higher, and one 0.74 lower, which lowers its level by about a third of r²SCAN's gap. The following tests are of the same methods in amorphous In–Ga–Zn oxides. At 34 sites r²SCAN's search was repeated with twice the effort and another seed. Of their 60 forms, 49 kept their energy within 0.05 eV. Seven came out lower, by up to 0.4 eV (about 30% of r²SCAN's gap), and four higher, by up to 0.75. Forms in five compositions were relaxed again in cells eight times as large, in r²SCAN at the lower cutoff and with no new search. Some bare vacancies then gave their electrons to the band, and fell by 0.4 to 1.5 eV (30% of r²SCAN's gap or more), so the small cell can hold forms that a film wouldn't. They were all three neutral ones whose filled level lay within 0.3 eV of the conduction edge, three of 13 from there to 0.7, and seven of nine at +1 within 0.6, but none of 13 deeper forms. With electrons kept at the defect, 39 levels moved by 0.05 eV (root mean square; 4% of that gap), and 81 formation energies by 0.06, but 20 others, in which more than five atoms move over 0.5 Å, by 0.18 (15%). Those tests were made before the hydroxyl was searched at −1. With about twice the starts its energy stayed within 0.05 eV at 17 of 24 sites, fell at six, by up to 0.3 eV (about 25% of r²SCAN's gap), and rose at one, by 0.4. A site then also starts from the whole cell's other minima, which lowered about one in eight, by a median of 0.3 eV and up to 1.2. Others may be missed by as much. In cells eight times as large, 20 forms with two electrons trapped beside one H were relaxed again too. Five of the nine whose filled level lay over r²SCAN's conduction edge or within 0.3 eV of it gave them to the band, but none of 11 deeper ones. With their electrons kept, their levels moved by 0.05 eV (root mean square; 3% of r²SCAN's gap). With the hydroxyl, 13 r²SCAN levels differed in VASP by 0.02 eV (2% of the gap), and 11 lay on average 0.57 eV over the RPA's, HSE06's 0.36 over, DD-PBE0's 0.04 under and HISS's 0.06 over (19, 12, 1 and 2% of G₀W₀'s gap). The correction for images puts its whole charge at the H, which by a model of two point charges lowers its level by about 0.02 eV.", "lab_check": "Nothing that this method gives for defects in this film has been checked against measurements. Against six measured amorphous oxides with Sn or Mg, HSE06's gaps were on average 31% too narrow, and HISS's and DD-PBE0's 12 and 15% off (root mean squares). What follows is of the same method in oxides of In, Ga and Zn alone. We found no measured thermodynamic level or formation energy of this defect in an amorphous film, so those and their trends with composition are unchecked. r²SCAN and HSE06 make H a shallow donor in crystalline ZnO, In₂O₃ and β-Ga₂O₃, as H or muonium is observed to be, while DD-PBE0 and HISS put its (+1/−1) level 0.3 eV under β-Ga₂O₃'s conduction edge. In dense amorphous InGaZnO₄ each method makes the lowest H⁺ stabler than the lowest H⁻ up to the conduction edge, in all eight cells, and in HSE06 no neutral atom was stable at any of 58 sites, as measured carriers and muons imply. A hydroxyl beside two trapped electrons, which was searched after that check, is stabler than the cell's lowest H⁺ at the edge in one of them in DD-PBE0 and HISS, and in none in r²SCAN or HSE06. With no bar set, H⁻'s filled level there (at the 50 or so sites where it stood out from the valence band) was on average 27% shallower in HSE06 than a measured state that grows with H but may be OH's, and 3 to 6% deeper in HISS and DD-PBE0. Five of hydrogen's harmonic wavenumbers in crystalline ZnO and In₂O₃ were 5.3% from measured ones in r²SCAN (root mean square, with the stretches' anharmonicity taken out), which just misses our bar of 5%. HSE06's gap of amorphous InGaZnO₄ is 21% under measured ones, and DD-PBE0's and HISS's are 8 to 9% over.", "cell": {"atoms": "In30 Sn10 Zn20 O85", "side_Å": 12.26, "film's_density_g/cm³": 6.55}, "site": "cell 1, site 71, an O that was chosen at random, apart from its cell's others", "cell's_gap_eV": {"r²SCAN": 1.01, "HSE06": 2.08, "DD-PBE0": 2.78, "HISS": 2.98, "HSE06, relaxed": 2.16}, "calculated_static_permittivity_in_the_correction": 14.7, "charges": [{"charge": "+1", "starting_structures": "60, of which 13 went to another place or bonding", "hydrogen_is": "a hydroxyl", "hydrogen": [{"nearest_O_Å": 0.985, "next_O_Å": 1.77, "between_those_O_Å": 2.56, "nearest_O's_metals": "In at 2.13 Å (5 O), Zn at 2.14 Å (6 O), In at 2.38 Å (6 O)", "Bader_charge_e": 0.61}], "from_the_chosen_site_Å": 2.64, "film's_change": {"furthest_move": "O by 3.08 Å", "move_over_0.5_Å": "7 O, 2 Zn and 2 In", "bonds_broken": "4 In–O and 3 Zn–O", "bonds_made": "3 In–O, 1 Sn–O and 5 Zn–O"}, "atoms_within_3.5_Å_xyz": "H 0.00 0.00 0.00; O -0.84 -0.22 -0.46; O 0.77 1.50 0.54; In -1.02 2.15 -0.26; O -0.48 -0.92 2.20; In -0.30 -1.68 -1.92; Zn -1.88 -1.55 0.86; O 1.49 -0.53 -2.30; In 0.21 1.33 2.54; Zn 1.15 1.39 -2.65; O -1.51 -2.89 -0.64; O 2.64 -1.84 0.80; Zn 2.48 2.31 0.23; O -0.53 2.42 -2.33; O -2.91 1.61 -0.82; O -1.54 2.43 1.91", "H's_wavenumbers_cm⁻¹": [3348, 1062, 823], "formation_energy_eV": {"r²SCAN": -1.27, "HSE06": -1.05, "DD-PBE0": -0.75, "HISS": -0.55, "HSE06, relaxed": -1.03}, "of_which_the_images'_correction_in_r²SCAN_eV": 0.1}, {"charge": "0", "searched_without": "any start from the hydroxyl beside trapped electrons, which with one electron may be a form too, and the lowest", "starting_structures": "2, of which 2 gave electrons to the conduction band", "no_form": "r²SCAN found none here, and the hybrids weren't tried."}, {"charge": "−1", "searched_as": "H⁻ on metal", "starting_structures": "45, of which 4 went to another place or bonding and 10 gave electrons to the conduction band", "hydrogen_is": "H on metal", "hydrogen": [{"nearest_O_Å": 2.482, "its_metals": "In at 1.84 Å (5 O), In at 2.30 Å (5 O)", "Bader_charge_e": -0.47}], "from_the_chosen_site_Å": 2.19, "film's_change": {"furthest_move": "O by 0.96 Å", "move_over_0.5_Å": "2 O", "bonds_broken": "1 In–O"}, "atoms_within_3.5_Å_xyz": "H 0.00 0.00 0.00; In 0.66 -1.24 -1.19; In 0.18 2.28 0.20; Zn -2.18 0.02 -0.86; Zn -0.92 -1.47 1.65; O -1.76 1.74 -0.18; O -0.39 -2.56 0.14; O 1.89 1.63 1.10; O 0.78 2.09 -1.79; O -1.54 -1.38 -2.01; O 0.57 -0.78 2.79; O 2.67 -0.41 -1.41; O -2.82 -1.21 0.60; O 0.69 -0.68 -3.30", "H's_wavenumbers_cm⁻¹": [1440, 732, 642], "highest_filled_Kohn–Sham_level_with_over_8%_on_H,_where_near_or_over_the_valence_edge_eV": {"HSE06": -1.74, "DD-PBE0": -2.44, "HISS": -2.57, "HSE06, relaxed": -1.8}, "formation_energy_eV": {"r²SCAN": 1.35, "HSE06": 1.19, "DD-PBE0": 0.88, "HISS": 0.71, "HSE06, relaxed": 1.15}, "of_which_the_images'_correction_in_r²SCAN_eV": 0.1, "to_add_for_a_free_energy_eV": {"for its H, against 0.05 bar of H₂": {"100 °C": 0.29}}}, {"charge": "−1", "searched_as": "a hydroxyl beside two trapped electrons", "starting_structures": "113, of which 6 went to another place or bonding, 79 gave electrons to the conduction band and 6 trapped their charge elsewhere in the film", "hydrogen_is": "a hydroxyl", "hydrogen": [{"nearest_O_Å": 0.996, "next_O_Å": 1.69, "between_those_O_Å": 2.64, "nearest_O's_metals": "Zn at 2.05 Å (4 O), Zn at 2.19 Å (6 O), In at 2.22 Å (6 O), In at 2.54 Å (5 O)", "Bader_charge_e": 0.61}], "trapped_electrons": {"of_the_highest_filled_level": "In with 5 O has 14% (and gains 0.45 e), Sn with 5 O has 14% (and gains 0.64 e)", "closest_of_those_metals": "In–Sn at 2.94 Å, against 3.72 in the perfect film"}, "from_the_chosen_site_Å": 2.76, "film's_change": {"furthest_move": "O by 2.32 Å", "move_over_0.5_Å": "2 O, 1 Zn and 1 In", "bonds_broken": "1 In–O, 1 Sn–O and 2 Zn–O", "bonds_made": "2 In–O and 3 Zn–O"}, "atoms_within_3.5_Å_xyz": "H 0.00 0.00 0.00; O -0.81 -0.46 -0.35; O 1.03 1.27 0.42; In -1.00 2.07 -0.27; Zn 1.59 1.05 -1.64; O -0.03 -1.20 2.32; In 0.05 -1.94 -1.76; Zn -1.50 -1.91 1.15; In 0.61 0.98 2.48; O -0.12 1.68 -2.16; O 2.01 -0.83 -1.83; Zn -2.64 -0.47 -1.27; O -1.14 2.10 2.02; O -0.99 -3.08 -0.31", "H's_wavenumbers_cm⁻¹": [3048, 1097, 876], "trapped_electrons'_Kohn–Sham_level_eV": {"r²SCAN": -0.32, "HSE06": -0.92, "DD-PBE0": -1.59, "HISS": -1.49, "HSE06, relaxed": -0.99}, "formation_energy_eV": {"r²SCAN": 0.97, "HSE06": 0.84, "DD-PBE0": 0.53, "HISS": 0.55, "HSE06, relaxed": 0.8}, "of_which_the_images'_correction_in_r²SCAN_eV": 0.05, "to_add_for_a_free_energy_eV": {"for its H, against 0.05 bar of H₂": {"100 °C": 0.43}}, "relaxed_at_+1,_in_r²SCAN_at_the_lower_cutoff": {"over_the_form_given_at_+1_eV": 1.44, "film's_furthest_atom_from_its_first_place_Å": 1.54}}], "level_(+1/−1)_from_the_conduction_edge_eV": {"r²SCAN": 1.12, "HSE06": 0.94, "DD-PBE0": 0.64, "HISS": 0.55, "HSE06, relaxed": 0.92}, "that_level_with_each_form_at_−1_eV": {"searched as H⁻ on metal": {"r²SCAN": 1.31, "HSE06": 1.12, "DD-PBE0": 0.81, "HISS": 0.63, "HSE06, relaxed": 1.09}, "searched as a hydroxyl beside two trapped electrons": {"r²SCAN": 1.12, "HSE06": 0.94, "DD-PBE0": 0.64, "HISS": 0.55, "HSE06, relaxed": 0.92}}, "stable_charge_at_the_conduction_edge,_before_any_hop": {"r²SCAN": "+1", "HSE06": "+1", "DD-PBE0": "+1", "HISS": "+1", "HSE06, relaxed": "+1"}, "those_methods_agree_on_it": true, "notes": ["At charge +1, the film doesn't go back once the defect is undone, but in r²SCAN stays 0.15 eV over where it began.", "In the second form at −1, the film doesn't go back once the defect is undone, but in r²SCAN stays 0.73 eV over where it began."], "note_on_the_runs": "A run of rough relaxations has up to four, with the time of all and the steps of the longest.", "run_times": ["rough r²SCAN relaxations of a search, in our DFT code, 66 runs (145 to 146 atoms): 50 to 2,654 s each on 4 vCPUs (AMD EPYC, Intel Xeon).", "relaxations with a learned potential, and not DFT, 2 runs (146 atoms): 9 to 10 s each on one shared H100.", "r²SCAN relaxation and single point, in our DFT code, 6 runs (145 to 146 atoms): 110 to 425 s each on 8 vCPUs (AMD EPYC, Intel Xeon).", "single points in HSE06, DD-PBE0, HISS, with the search for lower states, in our DFT code, 4 runs (145 to 146 atoms): 36 to 50 s each on one H100.", "HSE06 relaxation and single point, in our DFT code, 4 runs (145 to 146 atoms): 22 to 36 s each on one H100.", "r²SCAN force constants by finite differences, in our DFT code, 3 runs (146 atoms): 231 to 355 s each on 8 vCPUs (AMD EPYC, Intel Xeon).", "the molecule H₂ in each method, in our DFT code (2 atoms): 128 s on 8 vCPUs (AMD EPYC).", "single points in r²SCAN, HSE06, DD-PBE0, HISS, with the search for lower states, in our DFT code (145 atoms): 95 s on one H100.", "single points in HSE06, with the search for lower states, in our DFT code (145 atoms): 32 s on one H100."]}